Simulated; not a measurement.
{"formula": "VPtGe", "space_group": "P2_1/m", "property": "magnetic ground state among collinear orders", "method": {"name": "r²SCAN", "program": "dft", "known_error": "On metals of V to Ni other than oxides and halides in our tests, it told rightly whether a magnet has a net moment or is an antiferromagnet in 82 of 96, made strong magnets' net moments 14% too large on average, and gave moments to 13 of 22 that have no magnetic order. Its competing phases and elements may have used any of our builds. Put on one zero, their energies agreed within 0.13 meV per atom in nine of ten, but about one magnetic run in fifty ended in another state."}, "notes": ["The moments are spins alone, and a site's is that within a sphere whose radius is about 0.4 of its atom's shortest bond.", "The values with spin–orbit coupling rest on a further run, with no atom moved and the spins started along c. All the others leave it out.", "Plain r²SCAN's moments in the antiferromagnetic metals that we tested were about right where the measured ones are large, but 1 to 2 μB too high where those are about 2 μB or less. Plain r²SCAN also gives moments, small or large, to many metals that have no magnetic order."], "caution": "Some of these results are doubtful; see the notes after them.", "values": {"magnetic_order": "antiferromagnetic", "kind_of_order_is_decided_in_this_method": true, "net_moment_μB_per_formula_unit": 0.0, "site_moments_μB": {"V": [1.46, -1.46]}, "with_spin_orbit": {"sizes_of_spin_moments_μB": {"V": 1.42}}, "without_it_on_the_same_k_points": {"sizes_of_spin_moments_μB": {"V": 1.44}}, "list_of_orders": [{"order": "the ground state's order (spins opposed in all of the V–V pairs at 2.63 Å and none at 6.42 Å)", "energy_meV_per_magnetic_atom": -125}, {"order": "spins opposed in all of the V–V pairs at 2.63 Å and all at 6.42 Å", "energy_meV_per_magnetic_atom": -113}, {"order": "spins opposed in half of the V–V pairs at 2.63 Å and all at 6.42 Å (0.7 μB on V)", "energy_meV_per_magnetic_atom": -23}, {"order": "no moments", "energy_meV_per_magnetic_atom": 0}]}, "structure": {"cell": {"a": 3.985, "b": 3.52, "c": 6.422, "beta": 100.19}, "sites": [["V", "2e", 0.245, 0.25, 0.4966], ["Pt", "2e", 0.8163, 0.25, 0.8329], ["Ge", "2e", 0.6682, 0.25, 0.1948]], "relaxed_in": "r²SCAN", "starting_structure": "a calculated one from the Alexandria database"}, "ground_state": {"method": "r²SCAN", "program": "dft", "energy_above_hull_meV_per_atom": 67}, "notes_on_the_results": {"notes": ["By their coarse meshes of k-points, the list's energies can be several meV off.", "The crystal lies 67 meV per atom above another structure of this formula, one built by analogy with a form of NbPtGe, in space group Pnma.", "Spins are opposed in all of the V–V pairs at 2.63 Å and in all at 2.68 Å. The spins form alternating (100) layers, 2.0 Å apart. Only some starts reach its moments, and DFT often gives such a metal moments that the real one lacks, so this one's may not be real.", "This is the lowest state found from 22 collinear starts. The list's distances and energies, per V, are from rougher runs with fewer k-points, on one structure close to the final one. With the two compared states relaxed and with the full k-points, this state lies 104 meV per V below the state without moments."]}}